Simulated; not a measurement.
{"formula": "LuCuS2", "space_group": "Pnma", "property": "Bader charges", "method": {"name": "r²SCAN, with Bader's analysis of the density", "program": "our DFT code", "known_error": "In our tests on over 100 crystals, our DFT code's and VASP's mean charges of an element differed by 0.01 e in the median, and by about 0.3 e at most, in perchlorates, where our DFT code's match a calculation with all the electrons."}, "notes": ["A Bader charge is not an oxidation state: in a salt it's usually smaller, and in an alloy it also counts how the atoms share the space.", "Our own script averages the atoms' charges, and gives any maximum of the density on a bond between two like atoms of a non-metal or metalloid to those atoms.", "The remaining notes are on the crystal's structure and ground state.", "r²SCAN puts Cu's and Ag's filled d levels too high, so such a compound's gap is typically 0.6 to 1.1 eV too narrow, and can close."], "values": {"mean_charges_e": {"Lu": 1.98, "Cu": 0.5, "S": -1.24}, "mean_basin_volumes_Å3": {"Lu": 13.6, "Cu": 13.2, "S": 26.0}}, "structure": {"cell": {"a": 13.126, "b": 3.876, "c": 6.192}, "sites": [["Lu", "4c", 0.1342, 0.25, -0.001], ["Cu", "4c", 0.4539, 0.25, 0.117], ["S", "4c", 0.2937, 0.25, 0.2626], ["S", "4c", 0.4599, 0.25, 0.7407]], "relaxed_in": "r²SCAN", "starting_structure": "a measured one from the Crystallography Open Database"}, "ground_state": {"method": "r²SCAN", "program": "our DFT code", "energy_above_hull_meV_per_atom": 0, "magnetic_order": "none"}, "run_times": {"this_property": ["Our DFT code, r²SCAN single point with Bader charges (16 atoms, 112 k-points): 42 s on 4 vCPUs (AMD EPYC)."]}}